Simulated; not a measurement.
{"step": "SiH3CH3* → CH3* + SiH3*", "covered_by": "Cl*, 14 in the cell, or 8.8 a nm²", "face": "MnP-type RhSi(011)", "about": "Part of a network of reactions for the thermal atomic layer deposition of RhSi on itself. The slab was cut from the crystal at rev-vdW-DF2's lattice (a = 5.570, b = 3.107, c = 6.393 Å), and is 7.0 Å thick, with its lowest 50% of atoms held and Si outermost. In rev-vdW-DF2 it had the lowest surface energy of 38 endings of 9 low-index faces that aren't polar, each in its smallest cell, at chemical potentials midway between those of the film's equilibria with its two neighbouring solids. In rev-vdW-DF2's tests of this slab with Cl, CO and an adatom, a finer k-mesh than the energies' moved an energy of adsorption by up to 0.02 eV (1.2%), and more held layers by 0.05 eV (3.8%), where the percentages are of those energies' mean size. The film is taken to be this form of the crystal, though it may grow in another, or be amorphous.", "method": "Plane-wave PAW DFT in our DFT code. rev-vdW-DF2 made the structures and vibrations, from starts that learned potentials proposed, and r²SCAN+rVV10, optB88-vdW and RPBE are single points on those structures. optB88-vdW is close kin to rev-vdW-DF2, so their agreement shows little. RPBE has no dispersion, so it binds large fragments too weakly, to the slab and to each other. A star marks what is adsorbed. Energies are electronic, with no zero-point energy unless they say so. PET-MAD ran with D3 dispersion. The slab is Rh48Si48, with its lowest 48 atoms held, in a cell of 1.58 nm² by 25 Å, with a dipole correction. Its k-mesh is 2×2 shifted for structures and 2×2 shifted for energies, which are extrapolated from a Gaussian smearing of 0.2 eV. Each energy had a search for lower electronic states. rev-vdW-DF2's also tested for a magnet, and the other methods have spin only where it found one. In a bond or a structure the slab's atoms are marked (s) and the layer's (l), and z is from the slab's highest atom under the layer alone. Atoms count as bonded within 1.22 times the sum of their covalent radii plus 0.1 Å, and hollows of different stacking aren't told apart. Wavenumbers are with the slab held still, so by the reduced mass the stretch of a bond to one of its atoms is too low, by up to about half where that atom is much the lighter. The layer is held still too, so the stretch of a heavy atom's bond to one of its light atoms can be several times too low. The layer's copies are spectators, and whatever the equation names is added to them. Every structure has that same count, which stay whole on the slab but are arranged anew, and its energy is taken against the layer alone, as its own search arranged it, which needn't be the lowest way. What is added can squeeze the spectators into the rest of a small cell, which can cost more than on a wide face at this coverage. Only a metal atom that is added, bare or in a complex, may bond to spectators, and not if one of its ligands is their like. Any other bond to one counts as another species, and so as another step. Whether such a layer would form, or last at a process's temperature, isn't tested here. Each reactant and product is at its lowest found, in a cell of its own with the whole layer. But SiH3CH3* was sought by landing the free molecule, so a lower form may lie behind a barrier. A path may pass through such a form, and the values still count from the given one.", "the_layer_alone_in_rev-vdW-DF2": {"copies_by_their_bonds": {"Cl to 1 Si": 8, "Cl to 2 Rh": 6}}, "search": "The learned potential PET-MAD began 36 scans and 80 guesses with the bonds half made, tried tops in 144 further arrangements of the spectators, and refined the lowest. DFT tried 1 of its lowest paths, and a lower one may exist. Moves between sites, of the spectators too, are taken to be faster than the step.", "known_errors": ["Against 15 barriers of small molecules on Ru, Rh, Ir and NiAl, derived from measurements (three are those of functionals that match molecular beams, one of them RPBE), the mean absolute error was 0.41 eV (46% of the mean size) in rev-vdW-DF2, 0.50 (55%) in r²SCAN+rVV10, 0.35 (39%) in optB88-vdW and 0.16 (18%) in RPBE. On average rev-vdW-DF2 put the 7 from the gas 0.56 eV (77%) too low, the 5 splittings on the surface 0.29 eV (31%) too low and the 3 recombinations 0.28 eV (22%) too high. In rev-vdW-DF2, 29 differences between them of over 0.2 eV (0.87 on average) were 58% off, and 86% had the right sign. So rev-vdW-DF2 missed our pass mark (0.2 eV and 25%, with differences under 50% off and 85% right in sign). RPBE met it. Trends between faces are barely tested. No measured case had a halogen, a precursor or a large ligand, or was on Mo or a silicide.", "That check is of clean faces. Among spectators only two values were checked, water's binding among O on Ru and CO's barrier to burning among O on Rh (with 0.44 of a layer, against the measured 0.5), and the mean absolute error was 0.18 eV (20% of the mean size) in rev-vdW-DF2, 0.33 (37%) in r²SCAN+rVV10, 0.18 (21%) in optB88-vdW and 0.27 (30%) in RPBE. These are too few for a pass.", "A lower arrangement may exist. A fragment that is no step's reactant has seldom had such a start.", "Of 161 random states and tops on covered faces, a search twice as long from another seed found one lower by over 0.1 eV for 29 (18%), by 1.12 eV at most, and only a higher one for 25. It found one for 1 of the 2 that had none.", "In 14 random cases with no spin in the narrower cells, VASP's r²SCAN+rVV10 gave the saddles' heights over their two ends within 0.008 eV of this program's on average (1.0% of their mean size), and 0.04 eV at worst."], "outcome": "The top is a saddle that was converged on DFT's forces, with a negative curvature along its mode. DFT relaxations from its two sides gave the structures before and after it. Those could stop at 0.05 eV/Å, so either may be a shelf and no true minimum.", "top_above_the_reactants_eV": {"covered": {"rev-vdW-DF2": 0.79, "r²SCAN+rVV10": 0.71, "optB88-vdW": 1.06, "RPBE": 2.06, "range": "1.35 eV, 117% of their mean size (0.35 eV without RPBE)"}}, "top_above_the_free_molecule_eV": {"covered": {"rev-vdW-DF2": 0.53, "r²SCAN+rVV10": 0.45, "optB88-vdW": 0.69, "RPBE": 2.2, "range": "1.75 eV, 181% of their mean size (0.24 eV without RPBE)", "signs": "agree"}}, "top_above_the_products_eV": {"covered": {"rev-vdW-DF2": 1.26, "r²SCAN+rVV10": 1.3, "optB88-vdW": 1.23, "RPBE": 1.11, "range": "0.19 eV, 16% of their mean size (0.07 eV without RPBE)"}}, "reaction_energy_eV": {"covered": {"rev-vdW-DF2": -0.46, "r²SCAN+rVV10": -0.59, "optB88-vdW": -0.17, "RPBE": 0.95, "range": "1.54 eV, 284% of their mean size (0.42 eV without RPBE)", "signs": "differ, but only by RPBE's"}, "clean": {"rev-vdW-DF2": -1.06, "r²SCAN+rVV10": -1.17, "optB88-vdW": -1.02, "RPBE": -0.95}}, "rates": {"about": "By transition-state theory, at kT/h over the highest in free energy of the top and the two sides, with no tunnelling, diffusion or count of equivalent paths. Where two fragments meet, a constant is per site, and is to be multiplied by both coverages. The adsorbate's atoms vibrate harmonically on a rigid slab, with imaginary modes and those under 50 cm⁻¹ raised to that, which understates the entropy of what is loosely bound. They leave out the layer's own vibrations and the entropy of its arrangements.", "°C": [200, 300, 400], "forward": {"rev-vdW-DF2_zero_point_change_to_the_top_eV": -0.02, "rev-vdW-DF2_prefactor_over_the_top_at_300_°C_per_s": "9.1e+09", "log10_rate_constant_per_s": {"rev-vdW-DF2": [1.8, 3.2, 4.1], "r²SCAN+rVV10": [2.7, 3.9, 4.8], "optB88-vdW": [-1.0, 0.8, 2.2], "RPBE": [-11.7, -8.0, -5.4], "range": [14.4, 11.9, 10.2], "range_without_RPBE": [3.7, 3.1, 2.6]}}, "backward": {"rev-vdW-DF2_zero_point_change_to_the_top_eV": -0.04, "rev-vdW-DF2_prefactor_over_the_top_at_300_°C_per_s": "4.4e+12", "log10_rate_constant_per_s": {"rev-vdW-DF2": [-0.4, 1.9, 3.5], "r²SCAN+rVV10": [-0.8, 1.5, 3.2], "optB88-vdW": [-0.1, 2.1, 3.7], "RPBE": [1.1, 3.2, 4.6], "range": [1.9, 1.7, 1.4], "range_without_RPBE": [0.7, 0.6, 0.5]}}, "from_the_gas": {"about": "Of an ideal gas that is trapped at every collision, and then either leaves or takes this step, on 15 sites a nm². It assumes a free way to where the path begins, which may be a ready hole in the layer, so the real chance may be orders of magnitude lower.", "collisions_per_site_and_s_at_10_Pa": [12000.0, 11000.0, 10000.0], "log10_chance_per_collision_if_the_way_in_is_free": {"rev-vdW-DF2": [-10.7, -9.6, -8.8], "r²SCAN+rVV10": [-9.8, -8.9, -8.2], "optB88-vdW": [-12.4, -11.0, -10.0], "RPBE": [-28.5, -24.3, -21.3], "range": [18.7, 15.4, 13.1], "range_without_RPBE": [2.6, 2.1, 1.8]}}}, "in_rev-vdW-DF2": {"apart": {"SiH3CH3*": "it lies clear of the slab", "CH3*": "C to 1 Si", "SiH3*": "Si to 2 Rh; H to 1 Rh"}, "along_the_path": {"before": {"eV_against_the_top_on_the_structures_mesh": -0.4, "parting_C1–Si5_Å": 1.87, "bonded": "H to 1 Rh"}, "top": {"eV_against_the_top_on_the_structures_mesh": 0.0, "parting_C1–Si5_Å": 2.1, "bonded": "C to 1 Si; Si to 1 Rh and 1 Si; H to 1 Rh"}, "after": {"eV_against_the_top_on_the_structures_mesh": -1.07, "parting_C1–Si5_Å": 3.58, "bonded": "C to 1 Si; Si to 2 Rh; H to 1 Rh"}}, "at_the_top": {"bonds_to_the_slab_Å": {"C1–Si(s)": [2.12], "Si5–Rh(s)": [2.39], "Si5–Si(s)": [2.66], "H8–Rh(s)": [1.66]}, "own_bonds_Å": {"C1–H2": 1.1, "C1–H3": 1.11, "C1–H4": 1.11, "C1–Si5": 2.1, "Si5–H6": 1.48, "Si5–H7": 1.47, "Si5–H8": 1.8}, "bader_charge_e": 0.2, "bader_charges_e": {"C1": -0.91, "H2": 0.09, "H3": 0.13, "H4": 0.1, "Si5": 2.27, "H6": -0.61, "H7": -0.62, "H8": -0.24}, "work_function_eV": {"the_layer_alone": 6.07, "with_it": 5.62}, "wavenumbers_cm-1": "82 152 189 222 267 286 416 430 508 569 666 747 770 903 924 1220 1342 1350 1728 2216 2282 2852 2910 3033", "to_the_nearest_spectators_Å": ["H3–Cl(l) 2.47", "H8–Cl(l) 2.65", "H7–Cl(l) 2.69"]}}, "notes": ["SiH3CH3* is bound differently on the clean face (Si to 1 Rh; H to 1 Rh), so the two faces' values are of unlike states.", "In RPBE the reactant lies above the free molecule at this structure, so barriers and rates from that state mean little there."], "doubts": ["Some of these results are doubtful; see the notes after them."], "notes_on_the_results": {"doubts": ["SiH3CH3* has a pose 0.24 eV lower in rev-vdW-DF2 that counts as broken, though its Si–H distance is only 1.91 Å, so its energy depends on where a bond is taken to end.", "In rev-vdW-DF2 1 of 6 starts of SiH3CH3* didn't stay as they were. The lowest of those became SiH2CH3* + H*, 0.24 eV below the given state, which may be short-lived.", "In rev-vdW-DF2 1 of 5 starts of SiH3* on the clean face didn't stay as they were. The lowest of those became SiH2* + H*, 0.12 eV below the given state, which may be short-lived.", "On a rigid slab the saddle has no imaginary mode, so its lowest one is left out of the rates."]}, "run_times": ["a search for a fragment's layers with the learned potential PET-MAD (116 atoms): 2,883 s on 16 vCPUs (AMD EPYC).", "anneals by molecular dynamics, and relaxations with a learned potential, and not DFT (110 atoms): 41 s on one shared H100.", "relaxations with a learned potential, and not DFT (110 atoms): 1 s on one shared H100.", "rev-vdW-DF2 relaxation of a slab in our DFT code, 5 runs (110 atoms): 100 to 616 s each on 16 vCPUs (AMD EPYC, Intel Xeon).", "rev-vdW-DF2 single point on a slab in our DFT code, with a search for lower electronic states, 4 runs (110 to 118 atoms): 44 to 464 s each on 16 vCPUs (AMD EPYC, Intel Xeon).", "a search for a fragment's poses with the learned potential PET-MAD (104 atoms): 218 s on 16 vCPUs (AMD EPYC).", "a search for a step's saddles with the learned potential PET-MAD, 2 runs (104 to 118 atoms): 3,541 to 5,135 s each on 16 vCPUs (AMD EPYC).", "a search for a fragment's poses among spectators with the learned potential PET-MAD (118 atoms): 396 s on 16 vCPUs (AMD EPYC).", "rev-vdW-DF2 search for a saddle and its ends in our DFT code, with the learned potential PET-MAD choosing the steps (118 atoms): 831 s on 16 vCPUs (AMD EPYC).", "r²SCAN+rVV10 single point on a slab in our DFT code, with a search for lower electronic states, 2 runs (110 to 118 atoms): 350 to 550 s each on 16 vCPUs (Intel Xeon).", "optB88-vdW single point on a slab in our DFT code, with a search for lower electronic states, 2 runs (110 to 118 atoms): 123 to 144 s each on 16 vCPUs (Intel Xeon).", "RPBE single point on a slab in our DFT code, with a search for lower electronic states, 2 runs (110 to 118 atoms): 32 to 61 s each on 16 vCPUs (AMD EPYC, Intel Xeon).", "rev-vdW-DF2 force constants of an adsorbate by finite differences in our DFT code, 2 runs (118 atoms): 414 to 500 s each on 16 vCPUs (AMD EPYC)."]}